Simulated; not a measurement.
{"formula": "RbIn(PO4)(OH)", "space_group": "P4_32_12", "property": "band gap under pressure", "method": {"name": "r²SCAN, from cells of slightly less and more volume with the shape and atoms relaxed, at 0 K", "program": "dft", "known_error": "In our tests of r²SCAN on nine mostly stiff crystals without moments, the gap's dE/d ln V was on average 1.0 eV from the measured one and its dE/dP 7 meV per GPa, though a soft crystal's error per GPa can be many times that."}, "notes": ["The remaining notes are on the crystal's structure and ground state.", "The gap in r²SCAN is typically 20 to 30% too narrow, by our tests."], "caution": "Some of these results are doubtful; see the notes after them.", "structure": {"cell": {"a": 9.419, "c": 11.254}, "sites": [["Rb", "8b", 0.0169, 0.3148, 0.4561], ["In", "4a", 0.1525, 0.1525, 0], ["In", "4a", 0.5984, 0.5984, 0], ["H", "8b", 0.0513, 0.8815, 0.6544], ["P", "8b", 0.1597, 0.6847, 0.4964], ["O", "8b", 0.0023, 0.3277, 0.0099], ["O", "8b", 0.0118, 0.046, 0.124], ["O", "8b", 0.0372, 0.2795, 0.7182], ["O", "8b", 0.1994, 0.7854, 0.3925], ["O", "8b", 0.225, 0.7486, 0.6109]], "relaxed_in": "r²SCAN", "starting_structure": "a measured one from the Crystallography Open Database"}, "values": {"gap_slope_with_pressure_meV_per_GPa": 84.8, "gap_slope_with_log_volume_eV": -5.57, "least_direct_gap_slope_with_log_volume_eV": -5.63, "hydrostatic_bulk_modulus_GPa": 65.7}, "ground_state": {"method": "r²SCAN", "program": "dft", "energy_above_hull_meV_per_atom": 0, "band_gap_eV": 4.28, "magnetic_order": "none"}, "notes_on_the_results": {"notes": ["With 2% less and more volume (steps of 0.02 in ln V), and the shape and atoms relaxed, the pressure changes by +1.39 and −1.24 GPa, which is a bulk modulus of 65.7 GPa. Each 1% of volume changes a by 0.34% and c by 0.31%.", "The r²SCAN gap changes by +109 meV when squeezed and by −114 meV when stretched, so dE/d ln V is −5.57 eV and dE/dP is 84.8 meV per GPa.", "The least direct gap changes by +110 meV when squeezed and by −115 meV when stretched, so its dE/d ln V is −5.63 eV and its dE/dP is 85.7 meV per GPa.", "Its elastic constants didn't settle whether the structure is mechanically stable, and these results are for it with its symmetry kept."]}, "run_times": {"this_property": ["r²SCAN relaxation in a fixed cell, 5 runs (72 atoms, 36 k-points): from 31 s (2 steps) to 2.0 min (5 steps) on 16 vCPUs, summing to 5.5 min.", "r²SCAN single point with band energies, 3 runs (72 atoms, bands at 41 k-points): from 41 s (18 k-points) to 78 s (8 k-points) on 16 vCPUs, summing to 2.9 min.", "Together these used 2.2 vCPU-hours."]}}